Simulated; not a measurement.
{"formula": "Sc2InTe4", "space_group": "Cmcm", "property": "Bader charges", "method": {"name": "r²SCAN+rVV10, with Bader's analysis of the density", "program": "our DFT code", "known_error": "In our tests on over 100 crystals, our DFT code's and VASP's mean charges of an element differed by 0.01 e in the median, and by about 0.3 e at most, in perchlorates, where our DFT code's match a calculation with all the electrons."}, "notes": ["Sites are numbered by element in the order of the structure's list, and are given only where an element's atoms differ by 0.05 e or more.", "A Bader charge is not an oxidation state: in a salt it's usually smaller, and in an alloy it also counts how the atoms share the space.", "Our own script averages the atoms' charges, and gives any maximum of the density on a bond between two like atoms of a non-metal or metalloid to those atoms.", "Electrons between the atoms, as in an electride, count as an atom's unless the density has a maximum there.", "The values leave out spin–orbit coupling."], "structure": {"cell": {"a": 4.079, "b": 13.773, "c": 14.593}, "sites": [["Sc", "8f", 0, 0.364, 0.064], ["In", "4c", 0, 0.1032, 0.25], ["Te", "4a", 0, 0, 0], ["Te", "4c", 0, 0.4454, 0.25], ["Te", "8f", 0, 0.2742, 0.6165]], "relaxed_in": "r²SCAN+rVV10", "starting_structure": "a calculated one from the Alexandria database"}, "values": {"mean_charges_e": {"Sc": 1.68, "In": 0.76, "Te": -1.03}, "charges_of_unlike_sites_e": {"Te1": -1.18, "Te2": -0.86, "Te3": -1.04}, "mean_basin_volumes_Å3": {"Sc": 11.8, "In": 23.4, "Te": 39.5}}, "ground_state": {"method": "r²SCAN+rVV10", "program": "our DFT code", "energy_above_hull_meV_per_atom": 85, "magnetic_order": "none"}, "run_times": {"this_property": ["Our DFT code, r²SCAN+rVV10 single point with Bader charges (14 atoms, 240 k-points): 22 s on 16 vCPUs (AMD EPYC)."]}}